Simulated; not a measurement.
{"formula": "Rb3Sc(PO4)2", "space_group": "P-3m1", "property": "lattice thermal conductivity", "of": {"temperature_K": 300}, "method": {"name": "harmonic phonons by finite displacements in r²SCAN", "program": "Our DFT code for the forces and phonopy 4.13 for the interpolation, with our own scripts for the force constants and sums", "known_error": "In our tests of r²SCAN, 11 of 136 crystals with a measured structure had an imaginary mode, and in 7 crystals whose lowest mode was at 20i to 73i cm⁻¹, VASP's lay within 9 cm⁻¹ of it."}, "notes": ["The remaining notes are on the crystal's structure and ground state.", "The gap in r²SCAN is typically 20 to 30% too narrow, by our tests."], "caution": "Some of these results are doubtful; see the notes after them.", "structure": {"cell": {"a": 5.53, "c": 8.039}, "sites": [["Rb", "1a", 0, 0, 0], ["Rb", "2d", "1/3", "2/3", 0.2427], ["Sc", "1b", 0, 0, 0.5], ["P", "2d", "1/3", "2/3", 0.7128], ["O", "2d", "1/3", "2/3", 0.9017], ["O", "6i", 0.1807, 0.8193, 0.6483]], "relaxed_in": "r²SCAN", "starting_structure": "a calculated one, made by putting other elements into a structure from the Materials Project or the Crystallography Open Database and relaxing it with the learned potential PET-OMat"}, "values": {"conductivity_W_per_m_K": null}, "ground_state": {"method": "r²SCAN", "program": "our DFT code", "energy_above_hull_meV_per_atom": 0, "magnetic_order": "none"}, "notes_on_the_results": {"notes": ["No conductivity was calculated, since the Boltzmann equation needs every phonon to be real.", "There are imaginary modes at 3 of the 4 wavevectors that were calculated. The lowest calculated mode is 46i cm⁻¹ at A. It has 77% of its kinetic energy on O and 21% on Rb. O moves furthest. So the crystal would distort at 0 K, unless zero-point motion prevents it. Heat can make such a structure stable, which harmonic phonons can't show."]}, "run_times": {"this_property": ["Our DFT code, r²SCAN single point, 15 runs (14 atoms, 4×4×4 k-mesh): 16 to 36 s each on 4 vCPUs (Intel Xeon), summing to 7.8 min.", "Our DFT code, r²SCAN single point, 34 runs (28 atoms, 32 k-points): 8 to 24 s each on 16 vCPUs, summing to 8.9 min.", "Our DFT code, r²SCAN DFPT permittivity and Born charges with their ground state (14 atoms, 48 k-points, further k-points of its own for the field's response): 10 s on 16 vCPUs (Intel Xeon).", "phonopy, phonon spectrum and thermal properties from given force constants (14 atoms): 11 s on 4 vCPUs (Intel Xeon).", "phonopy, phonon density of states from given force constants (14 atoms): 5 s on 4 vCPUs (Intel Xeon).", "Together these used 3.0 vCPU-hours."]}}